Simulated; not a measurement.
{"formula": "NiPdSi", "space_group": "P-62m", "property": "phonon-limited electrical resistivity", "method": {"name": "Harmonic phonons and their coupling to the electrons by linear response in r²SCAN, without spin–orbit coupling, and then the Boltzmann equation, whose result our own script scales to the converged plasma energy", "program": "dft", "known_error": "In our tests it gave 0.35 to 1.6 times the measured resistivities of 37 compounds, and typically 0.85 times."}, "notes": ["The mesh of phonons stands for a supercell 12 Å wide. The electrons' smearing of 0.4 eV, with which the phonons were calculated, can hide a weak charge-density wave. For the sums over the Fermi surface, the phonons and their coupling were interpolated onto a much denser mesh.", "The resistivity that is given without an axis is the inverse of the conductivity's mean over directions, the mean free path is a mean too, and the plasma energy a root mean square.", "In our tests on 20 superconductors, λ in r²SCAN was typically 1.5 times the value inferred from experiment.", "The remaining notes are on the crystal's structure and ground state.", "A real form can lie above another if it is made at high pressure or temperature. DFT can also misrank two forms, as r²SCAN puts rutile above anatase, and hcp Co above bcc."], "caution": "The crystal's structure or ground state is in some doubt; see the notes after the results.", "values": {"resistivity_300K_microohm_cm": 18, "resistivity_by_axis_300K_microohm_cm": {"a": 19, "c": 16}, "resistivity_rise_300K_percent_per_K": 0.37, "resistivity_77K_microohm_cm": 3.0, "resistivity_of_8nm_wire_along_best_of_three_axes_300K_microohm_cm": 35, "current_weighted_mean_free_path_300K_nm": 12, "drude_lifetime_300K_fs": 19, "electronic_thermal_conductivity_by_wiedemann_franz_300K_W_per_m_K": 40, "plasma_energy_eV": 3.8, "plasma_energy_by_axis_eV": {"a": 3.6, "c": 4.1}, "root_mean_square_fermi_speed_1e6_m_per_s": 0.54, "states_of_both_spins_at_fermi_level_per_eV_per_atom": 0.23, "electron_phonon_coupling_lambda": 0.23, "transport_electron_phonon_coupling": 0.24, "phonon_energy_below_which_half_of_the_transport_coupling_lies_meV": 14, "phonon_energy_below_which_half_of_the_resistivity_at_77K_lies_meV": 12}, "structure": {"cell": {"a": 6.07, "c": 3.507}, "sites": [["Ni", "3f", 0.2523, 0, 0], ["Pd", "3g", 0.5989, 0, 0.5], ["Si", "1b", 0, 0, 0.5], ["Si", "2c", "1/3", "2/3", 0]], "relaxed_in": "r²SCAN", "starting_structure": "a calculated one from the Materials Project"}, "ground_state": {"method": "r²SCAN", "program": "dft", "energy_above_hull_meV_per_atom": 41, "magnetic_order": "none"}, "notes_on_the_results": {"notes": ["In μΩ cm, the resistivity is 1207 times the transport coupling, λ_tr, over the square of the plasma energy in eV, times 0.94 for how fully 300 K excites the phonons, and times 0.94 for the rest: the current favours the states that scatter least, and the bands change within kT of the Fermi level. The rise with temperature and the value at 77 K are by Ziman's formula, which at 77 K lay 10 to 80% above the full Boltzmann equation in our tests.", "The wire is a square one along c, the best of three directions at right angles, whose walls scatter every electron diffusely. Wires in other directions may differ: in our two tests on cubic metals, they gave up to 7% more in NiAl, and about twice as much in ReO₃.", "The mean free path isn't scaled to the converged plasma energy, and its convergence with the mesh for the Fermi surface wasn't checked. With an eighth of the points on the mesh for the Fermi surface, the resistivity comes out 2% lower, and changes by up to 2% along single directions, and the wire's differs by 2%. The full mesh's density of states is within 3% of the converged one. The phonons' own mesh wasn't refined.", "The remaining notes are on the crystal's structure and ground state.", "The crystal lies 41 meV per atom above another structure of this formula, one built by analogy with a form of NiPdGe, in space group P4/nmm."]}, "run_times": {"this_property": ["r²SCAN single point, 2 runs (9 atoms): 6 s (112 k-points) and 17 s (896 k-points) on 4 vCPUs (AMD EPYC).", "r²SCAN relaxation (9 atoms, 396 k-points, 5 steps): 19 s on 4 vCPUs (AMD EPYC).", "r²SCAN DFPT electron–phonon coupling with its ground state, Boltzmann resistivity and Eliashberg equations (9 atoms, 432 k-points, 16-point q-mesh, 5,488-point fine k- and q-mesh): 6.6 min on 60 vCPUs (AMD EPYC).", "Together these used 6.6 vCPU-hours."]}}